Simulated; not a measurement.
{"step": "cyclo[CH2CH2CH2CH2CH2CH2]* → cyclo[CH2CH2CH2CH2CH2CH]* + H*", "face": "Mo(321)", "about": "Part of a network of reactions for the thermal atomic layer deposition of Mo on itself. The slab was cut from the crystal at rev-vdW-DF2's lattice (a = 3.149 Å), and is 8.2 Å thick, with its lowest 45% of atoms held. It has narrow (110) terraces, between close-packed steps. In rev-vdW-DF2's tests of this slab with Cl, CO and an adatom, a finer k-mesh than the energies' moved an energy of adsorption by up to 0.02 eV (0.9%), a wider cell (where the site was the same) by 0.010 eV (0.5%), and more held layers by 0.007 eV (0.4%), where the percentages are of those energies' mean size.", "method": "Plane-wave PAW DFT in our DFT code. rev-vdW-DF2 made the structures and vibrations, from starts that learned potentials proposed, and r²SCAN+rVV10, optB88-vdW and RPBE are single points on those structures. optB88-vdW is close kin to rev-vdW-DF2, so their agreement shows little, and RPBE has no dispersion, so it binds large fragments too weakly. A star marks what is adsorbed. Each fragment is alone in its cell on a clean face, where a film that grows is crowded and rough. Energies are electronic, with no zero-point energy unless they say so. The slab is Mo66, with its lowest 30 atoms held, in a cell of 1.11 nm² by 27.5 Å, with a dipole correction. Its k-mesh is 2×2 shifted for structures and 3×3 for energies, which are extrapolated from a Gaussian smearing of 0.2 eV. Each energy had a search for lower electronic states. rev-vdW-DF2's also tested for a magnet, and the other methods have spin only where it found one. Wavenumbers are with the slab held still, so by the reduced mass the stretch of a bond to one of its atoms is too low, by up to about half where that atom is much the lighter. Reactants and products are each at their lowest found, and apart, from runs that aren't among those timed here. Free molecules and solids were relaxed in rev-vdW-DF2 too, in cells and meshes of their own, and each method has one cutoff for them and the slab. Atoms count as bonded within 1.22 times the sum of their covalent radii plus 0.1 Å, and hollows of different stacking aren't told apart.", "search": "The learned potential PET-MAD began 18 scans and 40 guesses with the bonds half made, and refined the lowest, which it also tried at 24 other places. Another learned potential climbed from 32 copies of the lowest tops. DFT tried 4 of the lowest paths, and a lower one may exist. Moves between sites and conformers are taken to be faster than the step. One calculator jumped between all these structures, which is the likely cause of any warning on its trajectory's energy.", "known_errors": ["Against 15 barriers of small molecules on Ru, Rh, Ir and NiAl, derived from measurements (three are those of functionals that match molecular beams, one of them RPBE), the mean absolute error was 0.41 eV (46% of the mean size) in rev-vdW-DF2, 0.50 (55%) in r²SCAN+rVV10, 0.35 (39%) in optB88-vdW and 0.16 (18%) in RPBE. On average rev-vdW-DF2 put the 7 from the gas 0.56 eV (77%) too low, the 5 splittings on the surface 0.29 eV (31%) too low and the 3 recombinations 0.28 eV (22%) too high. In rev-vdW-DF2, 29 differences between them of over 0.2 eV (0.87 on average) were 58% off, and 86% had the right sign. So rev-vdW-DF2 missed our pass mark (0.2 eV and 25%, with differences under 50% off and 85% right in sign). RPBE met it. Trends between faces are barely tested. No measured case had a halogen, a precursor or a large ligand, or was on Mo or a silicide.", "A random 162 steps were searched again on PET-MAD alone, about three times as hard and from another seed. In rev-vdW-DF2 its top was over 0.1 eV lower (about 14% of a typical barrier) in 24, and that much higher in 11. Only 10 of the lower ones were converged saddles that lead to the products, and those were at most 0.5 eV lower.", "As a test of the program alone, VASP made r²SCAN+rVV10 single points on the same structures for 1099 steps of smaller fragments without spin. Its barriers differed from our DFT code's by a mean 0.004 eV (0.6% of their mean size), and by at most 0.03."], "outcome": "The top is a saddle that was converged on DFT's forces, with a negative curvature along its mode. DFT relaxations from its two sides gave the structures before and after it. Those could stop at 0.05 eV/Å, so either may be a shelf and no true minimum.", "top_above_the_reactants_eV": {"rev-vdW-DF2": 0.59, "r²SCAN+rVV10": 0.56, "optB88-vdW": 0.7, "RPBE": 0.77, "range": "0.21 eV, 32% of their mean size (0.14 eV without RPBE)"}, "top_above_the_free_molecule_eV": {"rev-vdW-DF2": -0.1, "r²SCAN+rVV10": -0.29, "optB88-vdW": -0.06, "RPBE": 1.04, "range": "1.33 eV, 357% of their mean size (0.23 eV without RPBE)", "signs": "differ, but only by RPBE's"}, "reaction_energy_eV": {"rev-vdW-DF2": -0.77, "r²SCAN+rVV10": -0.92, "optB88-vdW": -0.68, "RPBE": -0.73, "range": "0.24 eV, 31% of their mean size (0.24 eV without RPBE)", "signs": "agree"}, "rates": {"about": "By transition-state theory, at kT/h over the highest in free energy of the top and the two sides, with no tunnelling, diffusion or count of equivalent paths. Where two fragments meet, a constant is per site, and is to be multiplied by both coverages. The adsorbate's atoms vibrate harmonically on a rigid slab, with imaginary modes and those under 50 cm⁻¹ raised to that, which understates the entropy of what is loosely bound.", "°C": [200, 300, 400], "forward": {"rev-vdW-DF2_zero_point_change_to_the_top_eV": -0.2, "rev-vdW-DF2_prefactor_over_the_top_at_300_°C_per_s": "3.0e+12", "log10_rate_constant_per_s": {"rev-vdW-DF2": [8.2, 9.0, 9.6], "r²SCAN+rVV10": [8.6, 9.3, 9.9], "optB88-vdW": [7.0, 8.0, 8.8], "RPBE": [6.3, 7.5, 8.3], "range": [2.3, 1.8, 1.6], "range_without_RPBE": [1.6, 1.3, 1.1]}}, "backward": {"rev-vdW-DF2_zero_point_change_to_the_top_eV": -0.04, "rev-vdW-DF2_prefactor_over_the_top_at_300_°C_per_s": "9.5e+12", "log10_rate_constant_per_s": {"rev-vdW-DF2": [-1.1, 1.4, 3.2], "r²SCAN+rVV10": [-2.4, 0.4, 2.3], "optB88-vdW": [-1.4, 1.2, 3.0], "RPBE": [-2.6, 0.2, 2.1], "range": [1.5, 1.2, 1.1], "range_without_RPBE": [1.3, 1.0, 0.9]}}, "from_the_gas": {"about": "Of an ideal gas that is trapped at every collision, and then either leaves or takes this step, on 15 sites a nm².", "collisions_per_site_and_s_at_10_Pa": [8800.0, 8000.0, 7400.0], "log10_chance_per_collision": {"rev-vdW-DF2": [-0.5, -0.8, -1.0], "r²SCAN+rVV10": [0.0, 0.0, -0.1], "optB88-vdW": [-0.8, -1.1, -1.3], "RPBE": [-12.6, -10.8, -9.6], "range": [12.6, 10.8, 9.5], "range_without_RPBE": [0.8, 1.1, 1.2]}}}, "in_rev-vdW-DF2": {"apart": {"cyclo[CH2CH2CH2CH2CH2CH2]*": "C to 1 Mo; H to 1 Mo", "cyclo[CH2CH2CH2CH2CH2CH]*": "C to 2 Mo; C to 1 Mo; H to 1 Mo", "H*": "H to 2 Mo"}, "along_the_path": {"before": {"eV_against_the_top_on_the_structures_mesh": -0.44, "parting_C1–H2_Å": 1.13, "bonded": "no bond to the slab"}, "top": {"eV_against_the_top_on_the_structures_mesh": 0.0, "parting_C1–H2_Å": 1.55, "bonded": "C to 1 Mo; H to 1 Mo"}, "after": {"eV_against_the_top_on_the_structures_mesh": -0.61, "parting_C1–H2_Å": 2.58, "bonded": "C to 1 Mo; H to 3 Mo; H to 1 Mo"}}, "at_the_top": {"bonds_to_the_slab_Å": {"C1–Mo(s)": [2.27], "H2–Mo(s)": [1.84]}, "own_bonds_Å": {"C1–C4": 1.52, "C4–C7": 1.53, "C7–C10": 1.53, "C10–C13": 1.53, "C1–C16": 1.52, "C13–C16": 1.53}, "bader_charge_e": -0.36, "bader_charges_e": {"C1": -0.22, "C4": -0.01, "C7": 0.03, "C10": 0.05, "C13": 0.03, "C16": 0.05}, "work_function_eV": {"clean": 4.45, "with_it": 3.62}, "d_band_centre_of_the_bonded_atoms_when_clean_eV": -0.15, "largest_move_of_a_slab_atom_Å": 0.18, "wavenumbers_cm-1": "914i 44 57 74 97 141 200 273 298 386 430 455 543 640 756 790 809 845 862 884 919 1002 1013 1027 1057 1090 1097 1105 1195 1223 1239 1257 1292 1302 1306 1329 1335 1416 1417 1421 1425 1439 1594 2642 2700 2709 2790 2892 2895 2914 2952 2964 2966 2969", "structure_Å": "C1 0.00 0.00 2.32; H2 0.08 -0.91 1.07; H3 -1.02 0.45 2.31; C4 1.08 1.05 2.58; H5 1.12 1.82 1.77; H6 0.79 1.64 3.47; C7 2.47 0.44 2.76; H8 2.84 0.08 1.77; H9 3.19 1.22 3.04; C10 2.48 -0.72 3.75; H11 2.24 -0.35 4.77; H12 3.49 -1.16 3.81; C13 1.46 -1.78 3.35; H14 1.47 -2.64 4.05; H15 1.75 -2.21 2.36; C16 0.05 -1.20 3.25; H17 -0.67 -1.97 2.91; H18 -0.29 -0.88 4.26; Mo(s) -0.08 0.69 0.16"}}, "notes": ["In RPBE the reactant lies above the free molecule at this structure, so that method's rates here mean little.", "No barrier was sought between the gas and its adsorbed state."], "run_times": ["a search for a fragment's poses with the learned potential PET-MAD (84 atoms): 536 s on 16 vCPUs (AMD EPYC).", "a search for a step's saddles with the learned potential PET-MAD (84 atoms): 1,055 s on 16 vCPUs (Intel Xeon).", "rev-vdW-DF2 search for a saddle and its ends in our DFT code, with the learned potential PET-MAD choosing the steps, 2 runs (84 atoms): 1,107 to 1,461 s each on 16 vCPUs (AMD EPYC, Intel Xeon).", "rev-vdW-DF2 relaxation of a slab in our DFT code (66 atoms): 29 s on 16 vCPUs (AMD EPYC).", "rev-vdW-DF2 single point on a slab in our DFT code, with a search for lower electronic states, 3 runs (66 to 84 atoms): 27 to 355 s each on 16 vCPUs (AMD EPYC).", "r²SCAN+rVV10 single point on a slab in our DFT code, with a search for lower electronic states, 2 runs (66 to 84 atoms): 185 to 765 s each on 16 vCPUs (AMD EPYC, Intel Xeon).", "optB88-vdW single point on a slab in our DFT code, with a search for lower electronic states, 2 runs (66 to 84 atoms): 40 to 196 s each on 16 vCPUs (AMD EPYC, Intel Xeon).", "RPBE single point on a slab in our DFT code, with a search for lower electronic states, 2 runs (66 to 84 atoms): 35 to 49 s each on 16 vCPUs (AMD EPYC).", "searches for saddles and their ends with a learned potential, and not DFT (84 atoms): 48 s on one shared H100.", "rev-vdW-DF2 force constants of an adsorbate by finite differences in our DFT code, 3 runs (84 atoms): 626 to 1,455 s each on 16 vCPUs (AMD EPYC, Intel Xeon)."]}